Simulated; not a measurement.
{"formula": "Ti3Ir2Zn", "space_group": "P4/mmm", "property": "electric field gradients and quadrupole couplings", "method": {"name": "r²SCAN", "program": "dft", "known_error": "These runs use's own PAW data, which differ from the ground state's."}, "notes": ["The gradients are for atoms at rest. Vzz is the tensor's principal value of largest size. A coupling is the size of eQVzz/h, for the isotope's tabulated quadrupole moment Q (Stone, IAEA, INDC(NDS)-0833, 2021). A site's number counts its element's sites in the structure's order.", "Spin–orbit coupling is left out, which can move the gradients at and beside Ir. In our tests it moved some heavy elements' by next to nothing, and Bi's in Bi₂Se₃ by over half."], "caution": "Some of these results are doubtful; see the notes after them.", "values": {"sites": {"Ti1": {"Vzz_1e21_V_per_m2": -0.26, "asymmetry": 0.0, "isotope": "49Ti", "quadrupole_coupling_size_MHz": 1.55, "highest_NQR_line_MHz": 0.331}, "Ti2": {"Vzz_1e21_V_per_m2": -0.65, "asymmetry": 0.0, "isotope": "49Ti", "quadrupole_coupling_size_MHz": 3.9, "highest_NQR_line_MHz": 0.836}, "Ir": {"Vzz_1e21_V_per_m2": -12.9, "asymmetry": 0.0, "Vzz_axis": "along c (along its bonds to Ir and Zn)", "isotope": "191Ir", "quadrupole_coupling_size_MHz": 254, "highest_NQR_line_MHz": 127}, "Zn": {"Vzz_1e21_V_per_m2": 1.24, "asymmetry": 0.0, "isotope": "67Zn", "quadrupole_coupling_size_MHz": 3.66, "highest_NQR_line_MHz": 1.1}}}, "structure": {"cell": {"a": 3.174, "c": 8.937}, "sites": [["Ti", "1a", 0, 0, 0], ["Ti", "2g", 0, 0, 0.3292], ["Ir", "2h", 0.5, 0.5, 0.1667], ["Zn", "1d", 0.5, 0.5, 0.5]], "relaxed_in": "r²SCAN", "starting_structure": "a calculated one from the Alexandria database"}, "ground_state": {"method": "r²SCAN", "program": "dft", "energy_above_hull_meV_per_atom": 72, "magnetic_order": "none"}, "notes_on_the_results": {"notes": ["By Löwdin's projections in the DFT code, Ir's d orbitals hold 8.04 electrons, and dxy + dx²−y² − (dxz + dyz)/2 − dz² is +0.02, with z along the axis of Vzz. These counts move charge from anions to cations, so they compare only between sites with like neighbours, and to about 0.03 electron. A positive imbalance makes Vzz more positive, but uneven p orbitals, which aren't counted, often outweigh it.", "The gradient at Ir is less sure than the known error says.", "At Ti1, Ti2 and Zn, a coarser mesh of k-points may change the gradient by up to a quarter, or by 0.04 × 10²¹ V/m² where it is small."]}, "run_times": {"this_property": ["r²SCAN single point with electric field gradients (6 atoms, 4,332 k-points): 78 s on 4 vCPUs (Intel Xeon).", "r²SCAN single point with electric field gradients on a coarser k-mesh as a check (6 atoms, 1,960 k-points): 39 s on 4 vCPUs (Intel Xeon).", "r²SCAN single point (6 atoms, 968 k-points): 17 s on 4 vCPUs (Intel Xeon).", "Together these used 8.9 vCPU-minutes."]}}